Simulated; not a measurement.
{"material": "Hf0.75Zr0.25O2 with Ge on 6.25% of the cation sites, stress-free", "series": ["Fluorite oxides with 2 Ge on cation sites, in a cell of 32 formula units, stress-free: the host changes", "Hf0.75Zr0.25O2 with 2 X on cation sites, in a cell of 32 formula units, stress-free: the element X changes", "Hf0.75Zr0.25O2 with n Ge on cation sites, in a cell of 32 formula units, stress-free: the number n changes"], "method": "Plane-wave PAW DFT in our DFT code, with static nuclei, in a neutral periodic cell of 32 formula units, Hf23Zr7Ge2O64. Structures were searched with the learned potential PET-MAD, which also proposed the steps, and relaxed on r²SCAN+rVV10's forces at the k-point (¼, ¼, ¼). Values in r²SCAN, PBEsol and LDA are each relaxed again in that functional, on its own lattice, and HSE06's are single points on the r²SCAN+rVV10 structures. Energies, gaps and charges are taken on four k-points that include Γ, after a search for lower electronic states, which also tries spin in the main method, and in the others if the gap is narrow. A gap is between the last filled and the first empty level there, a defect's included. The smooth cutoff is centred at 570 eV, or 510 eV in HSE06. The cell's edges are free and its angles held. The polar phase's long axis is a, its polar and spacer layers alternate along b, and its polar axis is c. Space groups are those of the pure oxides. The starting state was tested for a plateau by relaxing its atoms further, towards 0.001 eV/Å, and then its cell if they moved, and any fall of over 0.5 meV per formula unit was kept. The reversed states and any minimum on a route weren't tested so. The cations are in one fixed quasi-random arrangement. Coordinations are Hoppe's effective ones, with their weighted bond lengths. The dopants' and vacancies' sites aren't searched again in the reversed state, so it can differ in energy. Uniform reversal is a climbing elastic band on which the rows of anions along c are held in step, as is the ions' net shift along a and b. The atoms are otherwise free. A barrier is its top over the starting state. That top wasn't tested for a second unstable direction, so a lower way may lie beside it. The polarisation is half the charge that a reversal moves along c, by Berry phases. Those phases, and the images' and the reversed state's energies, are at (¼, ¼, ¼). The steepest slope is the field along c at which the band's own path would run downhill throughout. Nothing is relaxed in a field, so it only estimates the intrinsic coercive field. Real films switch by nuclei and moving walls, at lower fields. The free path holds no atoms, and its barrier depends on the cell's size. It was searched with PET-MAD, on which its way between the saddles rests. The other methods have only the saddle that is highest in the main one.", "known_errors": ["The checks against measurements give mean differences, for r²SCAN+rVV10 unless another method is named. Our marks were set beforehand. A value's is in brackets, and changes between compositions or stresses have to be within 50% of their size, with 80% going the right way.", "The polarisation by the tetragonal route, against spontaneous ones inferred from Y-doped HfO2 films: 12% off on 3 values (mark 20%). This met our marks.", "That polarisation, against √3 times the remanent one of (111) HfO2 films with Ce, Y or Zr: 2.1 times as large on 5 values (mark 20%); the changes are 46% off; 2 of 2 go the right way. This missed our marks. A remanent value counts only the part of a film that is polar and switches.", "The steepest slope of a uniform reversal's energy against its polarisation, on the route where it's least, against the coercive fields along c of (111) HfO2 films with Ce, Y or Zr: 7.7 times as large on 5 values (mark 50%). This missed our marks. Films switch by nuclei and moving walls.", "Barriers have no measured values. Other dopants weren't checked, nor the effects of vacancies or strain.", "VASP's r²SCAN+rVV10 differs by 4% on 22 barriers (of 74 meV per formula unit on average).", "In undoped crystals, on 24 barriers (of 106 meV per formula unit on average), the differences from the RPA are 5% for r²SCAN+rVV10, 7% for r²SCAN, 5% for PBEsol, 9% for LDA and 12% for HSE06.", "The free path is searched twice, the second time harder, and the lower sound one is kept. ", "Our DFT code warns that the Berry phases' mesh is coarse, but 2×2×4 k-points changed 15 polarisations by 0.3% at most.", "Another quasi-random arrangement of the dopants changed 48 uniform barriers by 11% on average, and 37 meV per formula unit at most."], "starting_state": {"r²SCAN+rVV10": {"a_b_c_A": [5.27, 5.007, 5.041], "volume_per_cation_site_A3": 33.25, "by_element": {"Ge": {"coordination": 5.5, "bond_A": 1.918, "bader_charge_e": 2.52}, "Hf": {"coordination": 6.5, "bond_A": 2.12, "bader_charge_e": 2.73}, "Zr": {"coordination": 6.7, "bond_A": 2.139, "bader_charge_e": 2.69}, "O": {"coordination": 3.2, "bond_A": 2.107, "bader_charge_e": -1.35}}, "mean_anion_shifts_from_fluorite_A": {"tetragonal_along_a": 0.384, "polar_along_c": 0.24, "antipolar_along_c": 0.272}}, "gap_eV": {"r²SCAN+rVV10": 4.45, "HSE06": 5.61}}, "uniform_reversal": {"by the tetragonal structure": {"motion": "The threefold oxygens go back through their fluorite sites, and the same layers end polar.", "barrier_meV_per_formula_unit": {"r²SCAN+rVV10": 36.7, "r²SCAN": 34.8, "PBEsol": 37.5, "LDA": 35.8, "HSE06": 32.2}, "polarisation_uC_per_cm2": {"r²SCAN": 42.1, "PBEsol": 46.1, "LDA": 49.3}, "steepest_slope_as_a_field_there_and_back_MV_per_cm": {"r²SCAN+rVV10": [9.8, 11.3], "r²SCAN": [9.3, 10.4], "PBEsol": [10.3, 11.9], "LDA": [10.7, 10.9]}, "reversed_state's_energy_meV_per_formula_unit": {"r²SCAN+rVV10": 8.2, "r²SCAN": 8.5, "PBEsol": 7.4, "LDA": 7.4}, "r²SCAN+rVV10": {"tetragonal_minimum": "yes", "anions'_mean_travel_against_the_cations_A": 0.485, "effective_charge_of_an_anion_over_that_travel_e": -1.92, "images": {"charge_switched_uC_per_cm2": [0.0, 6.5, 13.0, 21.5, 27.3, 35.7, 43.9, 54.1, 62.9, 70.1, 77.9, 84.4, 89.9], "energy_meV_per_formula_unit": [0.0, 6.0, 18.6, 24.8, 22.5, 14.9, 10.0, 17.5, 31.3, 37.0, 30.2, 15.7, 8.2], "largest_force_left_eV_per_A": 0.03}}, "top": {"r²SCAN+rVV10": {"a_b_c_A": [5.251, 5.046, 5.044], "volume_per_cation_site_A3": 33.41, "by_element": {"Ge": {"coordination": 4.0, "bond_A": 1.812, "bader_charge_e": 2.49}, "Hf": {"coordination": 6.2, "bond_A": 2.113, "bader_charge_e": 2.73}, "Zr": {"coordination": 6.3, "bond_A": 2.128, "bader_charge_e": 2.7}, "O": {"coordination": 2.9, "bond_A": 2.086, "bader_charge_e": -1.35}}, "mean_anion_shifts_from_fluorite_A": {"tetragonal_along_a": 0.348, "polar_along_c": -0.134, "antipolar_along_c": -0.118}}, "gap_eV": {"r²SCAN+rVV10": 4.66, "HSE06": 5.82}}}, "with the layers changing roles": {"motion": "The spacer layers turn polar as the polar ones turn into spacers. Halfway is the Pbcn structure, or the tetragonal one where the antipolar shift vanishes.", "barrier_meV_per_formula_unit": {"r²SCAN+rVV10": 45.7, "r²SCAN": 24.4, "PBEsol": 48.2, "LDA": 85.8, "HSE06": 14.1}, "HSE06_along_the_band": {"about": "The r²SCAN+rVV10 top is image 8, where the start is 0. HSE06 was run on each inner image whose r²SCAN+rVV10 energy over the start is positive and exceeds 80% of HSE06's at that top, and its highest counts as its top. Its own path wasn't relaxed.", "energy_by_image_meV_per_formula_unit": {"1": 1.2, "2": 10.4, "3": 13.1, "4": 8.5, "5": -7.2, "6": -18.1, "7": -7.3, "8": 9.3, "9": 14.1, "10": 10.7, "11": 0.4}}, "another_way": "In r²SCAN+rVV10 this band keeps an antipolar shift halfway, as the Pbcn structure does. A second band to the same state, begun by the tetragonal structure, has a barrier of 36.9 meV per formula unit. So this route's other values aren't for the lowest way to that state.", "polarisation_uC_per_cm2": {"r²SCAN+rVV10": 44.6, "r²SCAN": 41.7, "PBEsol": 45.7, "LDA": 48.9}, "steepest_slope_as_a_field_there_and_back_MV_per_cm": {"r²SCAN+rVV10": [10.2, 10.7], "r²SCAN": [10.0, 9.5], "PBEsol": [10.3, 10.8], "LDA": [15.8, 16.0]}, "reversed_state's_energy_meV_per_formula_unit": {"r²SCAN+rVV10": -1.9, "r²SCAN": -1.6, "PBEsol": -1.7, "LDA": -1.9}, "antipolar_shift_near_halfway_A": {"r²SCAN+rVV10": 0.38, "r²SCAN": 0.38, "PBEsol": 0.38, "LDA": 0.35}, "r²SCAN+rVV10": {"anions'_mean_travel_against_the_cations_A": 0.481, "effective_charge_of_an_anion_over_that_travel_e": -1.92, "images": {"charge_switched_uC_per_cm2": [0.0, 9.6, 19.0, 26.8, 32.3, 39.7, 44.0, 48.6, 56.1, 61.9, 69.9, 79.5, 89.2], "energy_meV_per_formula_unit": [0.0, 9.8, 29.2, 41.7, 44.7, 39.9, 36.4, 40.2, 45.9, 42.9, 29.3, 8.6, -1.9], "largest_force_left_eV_per_A": 0.03}}, "top": {"r²SCAN+rVV10": {"a_b_c_A": [5.51, 4.966, 5.108], "volume_per_cation_site_A3": 34.95, "by_element": {"Ge": {"coordination": 5.7, "bond_A": 1.91, "bader_charge_e": 2.56}, "Hf": {"coordination": 5.8, "bond_A": 2.082, "bader_charge_e": 2.74}, "Zr": {"coordination": 5.7, "bond_A": 2.1, "bader_charge_e": 2.7}, "O": {"coordination": 2.9, "bond_A": 2.07, "bader_charge_e": -1.36}}, "mean_anion_shifts_from_fluorite_A": {"tetragonal_along_a": 0.494, "polar_along_c": -0.069, "antipolar_along_c": 0.318}}, "gap_eV": {"r²SCAN+rVV10": 4.78, "HSE06": 5.93}}}, "across the cation planes": {"motion": "The threefold oxygens go on through a plane of cations, by the Pbcm structure. That moves charge the opposite way to the other two routes.", "barrier_meV_per_formula_unit": {"r²SCAN+rVV10": 165.9, "r²SCAN": 184.1, "PBEsol": 164.6, "LDA": 156.5, "HSE06": 203.6}, "polarisation_uC_per_cm2": {"r²SCAN+rVV10": 77.3, "r²SCAN": 79.3, "PBEsol": 76.2, "LDA": 75.1}, "steepest_slope_as_a_field_there_and_back_MV_per_cm": {"r²SCAN+rVV10": [18.6, 18.7], "r²SCAN": [19.8, 19.9], "PBEsol": [18.1, 18.1], "LDA": [18.2, 18.3]}, "reversed_state's_energy_meV_per_formula_unit": {"r²SCAN+rVV10": -0.1, "r²SCAN": -0.2, "PBEsol": -0.1, "LDA": 0.1}, "r²SCAN+rVV10": {"anions'_mean_travel_against_the_cations_A": 0.783, "effective_charge_of_an_anion_over_that_travel_e": -2.05, "images": {"charge_switched_uC_per_cm2": [0.0, 8.3, 19.7, 36.2, 56.1, 77.1, 99.0, 118.9, 135.2, 146.2, 154.5], "energy_meV_per_formula_unit": [0.0, 9.5, 47.0, 98.1, 144.0, 165.9, 142.4, 96.3, 44.5, 8.8, -0.1], "largest_force_left_eV_per_A": 0.04}}, "top": {"r²SCAN+rVV10": {"a_b_c_A": [5.238, 4.955, 4.954], "volume_per_cation_site_A3": 32.15, "by_element": {"Ge": {"coordination": 5.6, "bond_A": 1.942, "bader_charge_e": 2.48}, "Hf": {"coordination": 6.2, "bond_A": 2.116, "bader_charge_e": 2.72}, "Zr": {"coordination": 6.2, "bond_A": 2.126, "bader_charge_e": 2.68}, "O": {"coordination": 3.0, "bond_A": 2.09, "bader_charge_e": -1.35}}, "mean_anion_shifts_from_fluorite_A": {"tetragonal_along_a": 0.365, "polar_along_c": 0.62, "antipolar_along_c": 0.619}}, "gap_eV": {"r²SCAN+rVV10": 4.17, "HSE06": 5.27}}}}, "easiest_uniform_route": {"r²SCAN+rVV10": "by the tetragonal structure or with the layers changing roles (within 2 meV)", "r²SCAN": "with the layers changing roles", "note": "r²SCAN+rVV10 counts the second band with the layers changing roles. The other methods have only the first bands."}, "lowest_free_path_found": {"search": "PET-MAD relaxed 14 paths, towards 3 reversed states. The one that was kept, by its r²SCAN+rVV10 top, began as the route by the tetragonal structure, taken as a moving front. It has 2 high summits in PET-MAD, of which r²SCAN+rVV10 refined 1. No path began from the second, lower band with the layers changing roles, which might have led to a lower one.", "barrier_meV_per_formula_unit": {"r²SCAN+rVV10": 29.7, "PBEsol": 30.6, "LDA": 31.4}, "r²SCAN+rVV10": {"barrier_eV_per_cell": 0.95, "barrier_over_the_lowest_uniform_one": 0.81, "rows_of_oxygen_at_the_top": {"under a fifth of the way": 0, "on their way": 4, "over four fifths of the way": 4}}, "top": {"r²SCAN+rVV10": {"a_b_c_A": [5.249, 5.045, 5.048], "volume_per_cation_site_A3": 33.42, "by_element": {"Ge": {"coordination": 4.0, "bond_A": 1.805, "bader_charge_e": 2.49}, "Hf": {"coordination": 6.3, "bond_A": 2.117, "bader_charge_e": 2.73}, "Zr": {"coordination": 6.3, "bond_A": 2.127, "bader_charge_e": 2.7}, "O": {"coordination": 3.0, "bond_A": 2.086, "bader_charge_e": -1.35}}, "mean_anion_shifts_from_fluorite_A": {"tetragonal_along_a": 0.349, "polar_along_c": -0.144, "antipolar_along_c": -0.134}}, "gap_eV": {"r²SCAN+rVV10": 4.66, "HSE06": 5.82}}}, "changes": {"from": "Hf0.75Zr0.25O2, stress-free", "the barrier to uniform reversal by the tetragonal structure, in meV per formula unit": {"r²SCAN+rVV10": -36.7, "r²SCAN": -37.7, "PBEsol": -31.6, "LDA": -31.5, "HSE06": -37.5, "methods_agree_on_the_sign": "yes"}, "the barrier to uniform reversal with the layers changing roles, in meV per formula unit": {"r²SCAN+rVV10": -48.9, "r²SCAN": -42.5, "PBEsol": -44.8, "LDA": -53.1, "HSE06": -38.8, "methods_agree_on_the_sign": "yes"}, "the barrier to uniform reversal across the cation planes, in meV per formula unit": {"r²SCAN+rVV10": 8.1, "r²SCAN": 12.5, "PBEsol": 3.3, "LDA": -0.6, "HSE06": 12.9, "methods_agree_on_the_sign": "too close to tell"}, "the barrier on the lowest free path found, in meV per formula unit": {"methods_agree_on_the_sign": "yes", "note": "The two paths lead to different reversed states, by different routes, which the methods can rank differently."}, "the polarisation that reverses by the tetragonal structure, in μC/cm²": {"r²SCAN+rVV10": -8.9, "r²SCAN": -10.0, "PBEsol": -8.3, "LDA": -7.4, "methods_agree_on_the_sign": "yes"}, "the polarisation that reverses across the cation planes, in μC/cm²": {"r²SCAN+rVV10": 9.5, "r²SCAN": 10.4, "PBEsol": 8.9, "LDA": 8.0, "methods_agree_on_the_sign": "yes"}}, "r²SCAN+rVV10_structure_at_the_top_by_the_tetragonal_structure": {"cell_A": [[10.502, 0.0, 0.0], [0.0, 10.091, 0.0], [0.0, 0.0, 10.088]], "fractional_positions": {"Ge": "0.0006 0.9962 0.0175; 0.2514 0.5051 0.2720", "Hf": "0.9935 0.0091 0.5233; 0.0106 0.2395 0.7775; 0.9899 0.5035 0.5239; 0.9983 0.7527 0.2709; 0.2612 0.0049 0.7762; 0.2511 0.2547 0.0337; 0.2436 0.2539 0.5204; 0.2536 0.5018 0.7789; 0.2338 0.7452 0.5186; 0.4912 0.0052 0.0278; 0.5177 0.2452 0.2813; 0.5069 0.2481 0.7777; 0.4930 0.5105 0.0272; 0.4858 0.4999 0.5244; 0.5126 0.7444 0.2770; 0.5063 0.7424 0.7740; 0.7582 0.9932 0.2740; 0.7577 0.0064 0.7782; 0.7356 0.2443 0.0191; 0.7399 0.2407 0.5265; 0.7606 0.5064 0.7714; 0.7420 0.7438 0.0254; 0.7411 0.7458 0.5316", "Zr": "0.0040 0.2437 0.2622; 0.9921 0.4965 0.0202; 0.0116 0.7480 0.7760; 0.2592 0.0078 0.2761; 0.2472 0.7475 0.0252; 0.4875 0.0002 0.5289; 0.7616 0.4993 0.2738", "O": "0.1586 0.1321 0.1578; 0.1034 0.1321 0.4024; 0.1459 0.1194 0.6528; 0.0983 0.1008 0.9101; 0.0881 0.3585 0.1182; 0.1697 0.3849 0.3710; 0.0823 0.3574 0.6225; 0.1638 0.3502 0.8740; 0.1564 0.6200 0.1713; 0.0843 0.6413 0.4164; 0.1439 0.6174 0.6569; 0.1085 0.6151 0.9089; 0.0811 0.8672 0.1073; 0.1596 0.8652 0.3647; 0.0809 0.8576 0.6162; 0.1738 0.8478 0.8595; 0.4037 0.1471 0.1491; 0.3544 0.1267 0.4055; 0.3940 0.1377 0.6533; 0.3516 0.1339 0.9042; 0.3293 0.4170 0.1373; 0.4162 0.3715 0.3886; 0.3317 0.3961 0.6293; 0.4099 0.3875 0.8860; 0.4069 0.6600 0.1305; 0.3379 0.6145 0.3820; 0.3924 0.6438 0.6351; 0.3562 0.6332 0.8904; 0.3306 0.9077 0.1149; 0.4099 0.8780 0.3778; 0.3270 0.8973 0.6189; 0.4197 0.8933 0.8720; 0.6542 0.1170 0.1503; 0.6052 0.1107 0.4024; 0.6437 0.1154 0.6537; 0.6016 0.1189 0.9013; 0.5835 0.3613 0.1243; 0.6712 0.3528 0.3718; 0.5802 0.3552 0.6221; 0.6638 0.3629 0.8718; 0.6478 0.6141 0.1455; 0.5974 0.6085 0.3962; 0.6413 0.6145 0.6476; 0.6056 0.6163 0.8960; 0.5889 0.8680 0.1361; 0.6623 0.8575 0.3842; 0.5852 0.8592 0.6321; 0.6672 0.8636 0.8830; 0.9128 0.1011 0.1310; 0.8517 0.1402 0.3854; 0.8948 0.1395 0.6405; 0.8491 0.1521 0.8836; 0.8420 0.3690 0.1273; 0.9234 0.3988 0.3660; 0.8263 0.3987 0.6122; 0.9181 0.4004 0.8597; 0.9008 0.6182 0.1471; 0.8441 0.6416 0.3923; 0.8933 0.6367 0.6465; 0.8560 0.6425 0.8942; 0.8374 0.8598 0.1474; 0.9142 0.8983 0.3784; 0.8356 0.8929 0.6310; 0.9206 0.9053 0.8876"}}, "run_times": ["tighter r²SCAN+rVV10 relaxations of the phases in our DFT code, 15 runs (96 atoms): 68 to 121 s each on 8 vCPUs (AMD EPYC 9755, Intel Xeon 6975P-C).", "one route's r²SCAN+rVV10 relaxations and elastic bands in our DFT code, with starts and steps from PET-MAD, 5 runs (96 atoms): 721 to 1,247 s each on 8 vCPUs (AMD EPYC 9755).", "a search for paths with PET-MAD, and its r²SCAN+rVV10 saddles in our DFT code, 2 runs (96 atoms): 1,011 to 1,517 s each on 16 vCPUs (AMD EPYC 9755).", "r²SCAN+rVV10 single points in our DFT code, with a search for lower electronic states and Bader charges (96 atoms): 1,851 s on 8 vCPUs (AMD EPYC 9755).", "the phases, bands and saddle relaxed again in r²SCAN, in our DFT code, with steps from PET-MAD (96 atoms): 2,159 s on 8 vCPUs (AMD EPYC 9755).", "tighter r²SCAN relaxations of the phases in our DFT code (96 atoms): 311 s on 8 vCPUs (AMD EPYC 9755).", "r²SCAN single points in our DFT code, with a search for lower electronic states (96 atoms): 915 s on 8 vCPUs (AMD EPYC 9755).", "the phases, bands and saddle relaxed again in PBEsol, in our DFT code, with steps from PET-MAD (96 atoms): 1,426 s on 8 vCPUs (AMD EPYC 9755).", "tighter PBEsol relaxations of the phases in our DFT code (96 atoms): 238 s on 8 vCPUs (AMD EPYC 9755).", "PBEsol single points in our DFT code, with a search for lower electronic states (96 atoms): 242 s on 8 vCPUs (AMD EPYC 9755).", "the phases, bands and saddle relaxed again in LDA, in our DFT code, with steps from PET-MAD (96 atoms): 1,819 s on 8 vCPUs (AMD EPYC 9755).", "tighter LDA relaxations of the phases in our DFT code (96 atoms): 194 s on 8 vCPUs (AMD EPYC 9755).", "LDA single points in our DFT code, with a search for lower electronic states (96 atoms): 229 s on 8 vCPUs (AMD EPYC 9755).", "HSE06 single points in our DFT code, with a search for lower electronic states, 2 runs (96 atoms): 80 to 111 s each on one H100.", "r²SCAN+rVV10 single points in our DFT code, with a search for lower electronic states and Berry phases (96 atoms): 3,088 s on 8 vCPUs (AMD EPYC 9755).", "r²SCAN single points in our DFT code, with a search for lower electronic states and Berry phases (96 atoms): 2,485 s on 8 vCPUs (AMD EPYC 9755).", "PBEsol single points in our DFT code, with a search for lower electronic states and Berry phases (96 atoms): 816 s on 8 vCPUs (AMD EPYC 9755).", "LDA single points in our DFT code, with a search for lower electronic states and Berry phases (96 atoms): 669 s on 8 vCPUs (AMD EPYC 9755).", "r²SCAN+rVV10 single points in our DFT code, with a search for lower electronic states, 3 runs (96 atoms): 264 to 416 s each on 8 vCPUs (AMD EPYC 9755)."]}